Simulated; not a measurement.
{"formula": "Ra3HgGe2O8", "space_group": "P-3m1", "property": "spin–orbit splittings at the band edges", "method": {"name": "r²SCAN with spin–orbit coupling", "program": "dft", "known_error": "In our tests on 11 semiconductors with no atom heavier than tellurium, r²SCAN's split-off energies were typically 5% under the measured ones (in Carrier and Wei, arXiv:cond-mat/0403409), while its gaps are usually too narrow, and its spin splittings have had only one test against measurement (Sakano et al., arXiv:1205.3005)."}, "notes": ["The bands, and so the gap, were made self-consistent with spin–orbit coupling, with no atom moved.", "The crystal has an inversion, which with time reversal keeps every level twofold, so no band's spins are split.", "The remaining notes are on the crystal's structure and ground state.", "Nearly all the compounds of Ra from which the hull is built are copies of like elements' compounds, so a missing competing phase is likelier than usual.", "The gap in r²SCAN is typically 20 to 30% too narrow, by our tests."], "values": {"r²SCAN_gap_without_the_coupling_eV": 2.27, "r²SCAN_gap_with_the_coupling_eV": 2.24, "valence_top_at": "A", "conduction_bottom_at": "Γ", "valence_spin_splitting_meV": 0, "valence_spin_splitting_coefficient_α_eV_Å": 0, "conduction_spin_splitting_meV": 0, "conduction_spin_splitting_coefficient_α_eV_Å": 0}, "structure": {"cell": {"a": 5.968, "c": 7.722}, "sites": [["Ra", "1a", 0, 0, 0], ["Ra", "2d", "1/3", "2/3", 0.3371], ["Hg", "1b", 0, 0, 0.5], ["Ge", "2d", "1/3", "2/3", 0.7853], ["O", "2d", "1/3", "2/3", 0.0081], ["O", "6i", 0.1745, 0.8255, 0.6979]], "relaxed_in": "r²SCAN", "starting_structure": "a guess, made by putting other elements into a known structure and scaling its cell"}, "ground_state": {"method": "r²SCAN", "program": "dft", "energy_above_hull_meV_per_atom": 46, "magnetic_order": "none"}, "notes_on_the_results": {"notes": ["Without the coupling, neither edge is a threefold level that lies clear of the other bands, so no split-off energy is given."]}, "run_times": {"this_property": ["r²SCAN+SOC single point with band energies (14 atoms, 36 k-points, with a search for the band edges over many further k-points): 3.6 min on 16 vCPUs (Intel Xeon)."]}}